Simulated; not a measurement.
{"formula": "NiIrPt2", "space_group": "Cmmm", "property": "plasma frequency and Fermi velocity", "method": {"name": "r²SCAN", "program": "The DFT code and BoltzTraP2 26.3.1", "known_error": "In our tests on 28 metals, its plasma frequencies missed the measured ones by 13% in the median and were mostly too high, most of all in the magnets Fe and FeSn, at 1.7 and 2.6 times the measured."}, "notes": ["BoltzTraP2 interpolated the bands from 1458 irreducible k-points. The sums over the Fermi surface are at 300 K, without spin–orbit coupling. The plasma frequency is Drude's, unscreened. All electrons are taken to have one mean free path λ, which isn't calculated. Correlations that make electrons heavier are left out.", "These are the figures of the magnetic order that is given, and can change much with that order.", "The remaining notes are on the crystal's structure and ground state.", "r²SCAN can give a metal moments that are too large, or that the real one lacks, and can choose the wrong order."], "structure": {"cell": {"a": 5.4, "b": 7.689, "c": 2.714}, "sites": [["Ni", "2a", 0, 0, 0], ["Ir", "2b", 0.5, 0, 0], ["Pt", "4f", 0.25, 0.25, 0.5]], "relaxed_in": "r²SCAN", "starting_structure": "a calculated one from the Alexandria database"}, "values": {"plasma_frequency_eV": 7.42, "rms_fermi_velocity_1e5_m_per_s": 6.38, "resistivity_times_mean_free_path_1e-16_ohm_m2": 6.04, "lowest_plasma_frequency_eV": 6.83, "highest_plasma_frequency_eV": 8.12, "resistivity_times_mean_free_path_along_best_axis_1e-16_ohm_m2": 5.28, "resistivity_times_mean_free_path_along_worst_axis_1e-16_ohm_m2": 7.39, "spin_polarisation_of_current_percent": 7}, "ground_state": {"method": "r²SCAN", "program": "dft", "energy_above_hull_meV_per_atom": 46, "magnetic_order": "ferromagnetic"}, "notes_on_the_results": {"notes": ["The plasma frequency is 8.12 eV along c, 7.25 along a and 6.83 along b, with a root mean square of 7.42.", "The resistivity times λ is 5.28 × 10⁻¹⁶ Ω m² along c, 5.82 along a and 7.39 along b, with a harmonic mean of 6.04.", "The mean plasma frequency is 5.42 eV for the majority spin and 5.07 eV for the minority spin, which add in squares. In these sums the two spins have 0.32 and 0.41 states per eV and atom, with root-mean-square velocities of 7.01 and 5.85 × 10⁵ m/s. With one relaxation time, the current's spin polarisation is 7%, in favour of the majority spin."]}, "run_times": {"this_property": ["r²SCAN single point with band energies, 6 runs (4 atoms, 3,672 k-points, spin-polarised): from 15 s (bands at 320 k-points) to 39 s (bands at 553 k-points) on 16 vCPUs, summing to 2.7 min.", "BoltzTraP2, band interpolation and Boltzmann transport, 3 runs (4 atoms): from 22 s (20 bands, 553 irreducible k-points) to 33 s (20 bands, 1,458 irreducible k-points) on 4 vCPUs (AMD EPYC), summing to 80 s.", "Together these used 49 vCPU-minutes."]}}